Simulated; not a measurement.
{"formula": "La2Zr2O7", "space_group": "Fd-3m", "property": "point defect", "of": {"defect": "Ce on La's site"}, "method": {"name": "r²SCAN supercell at one k-point, searched from several starting structures in PBEsol, corrected for its size, and set against HSE06's band edges", "program": "VASP 6.6.1, with our DFT code for the band edges and the permittivity, and pydefect 0.10.1 for the correction", "known_error": "Levels of a 4f shell weren't checked against measurement, but in r²SCAN Eu's lay 1.1 and 2.9 eV nearer the valence band, in two crystals, than an empirical model of spectra puts them; formation energies were 0.5 eV off for Schottky and Frenkel pairs, nearly all in halides, and a like calculation of neutral oxygen vacancies was 0.8 eV off."}, "notes": ["Where Ce has a partly filled d or f shell, its levels are less sure, since r²SCAN misplaces such a shell. Spin–orbit coupling is left out, though it is strong in the f shell of Ce.", "The remaining notes are on the crystal's structure and ground state.", "The gap in r²SCAN is typically 20 to 30% too narrow, by our tests."], "caution": "Some of these results are doubtful; see the notes after them.", "structure": {"origin_choice": 2, "cell": {"a": 10.814}, "sites": [["La", "16c", 0, 0, 0], ["Zr", "16d", 0.5, 0.5, 0.5], ["O", "8a", 0.125, 0.125, 0.125], ["O", "48f", 0.4184, 0.125, 0.125]], "relaxed_in": "r²SCAN", "starting_structure": "a measured one from the Crystallography Open Database"}, "values": {"host_band_gap_eV": 5.6, "stable_charges": [1, 0, -2, -3], "transition_levels": [{"charges": "+1/0", "above_valence_band_eV": 2.82, "below_conduction_band_eV": 2.78}, {"charges": "0/-2", "above_valence_band_eV": 4.64, "below_conduction_band_eV": 0.96}, {"charges": "-2/-3", "above_valence_band_eV": 4.95, "below_conduction_band_eV": 0.66}], "formation_energy_with_fermi_level_at_valence_band_top_eV": {"+1": -2.81, "0": 0.01, "-1": 4.82, "-2": 9.3, "-3": 14.25}, "formation_energy_with_fermi_level_in_mid_gap_eV": 0.0, "growth_for_these_energies": {"favours_the_defect": "most", "chemical_potentials_from_elements_at_0_K_eV": {"Ce": -4.54, "La": -4.71}, "in_equilibrium_with": ["solid LaCeZr₂O₇ (structure by analogy)"]}, "unpaired_electrons": {"+1": 0, "0": 1, "-2": 1, "-3": 2}, "capture_of_a_carrier": {"charge_before": 0, "captures": "hole", "zero_phonon_line_eV": 2.82, "relaxation_energy_eV": 0.88, "mean_phonon_energy_meV": 58, "huang_rhys_factor": 15.2, "classical_barrier_to_nonradiative_capture_eV": 1.07, "emission_peak_if_radiative_eV": 1.94, "emission_width_at_300_K_eV": 0.59}}, "ground_state": {"method": "r²SCAN", "program": "our DFT code", "energy_above_hull_meV_per_atom": 0, "magnetic_order": "none"}, "notes_on_the_results": {"notes": ["Charges from +1 to −3 were calculated, in a supercell of 88 atoms whose images lie 10.8 Å apart. There, at one mean-value k-point, away from Γ, VASP relaxed 18 defect structures with PBEsol, and then, with r²SCAN, the best at each charge that the defect held. A relaxation stops, often at its first step in the second functional, once it is predicted to gain under 4 meV more in the first or 8 meV in the second, and that gain is counted. One that runs out of steps may have up to 50 meV left. The size correction (after Kumagai and Oba) uses a static permittivity of 30.", "Aligned by the mean electrostatic potential, HSE06's valence-band top lies 0.73 eV below r²SCAN's, and its conduction-band bottom 0.32 eV above r²SCAN's, whose gap is 4.55 eV with the supercell's settings. Unless it is said below, a deep level stays put while those edges move, so its depth changes by that edge's shift.", "The level (0/−2) takes more than one electron at once (negative U), and there the charge −1 lies 0.16 eV higher.", "At a charge of +1, it has 8 O at 2.17 to 2.58 Å, where La had 8 O at 2.34 to 2.64 Å. At a charge of 0, with one unpaired electron and 97% of the atoms' spin on one Ce, it has 8 O at 2.30 to 2.64 Å, where La had 8 O at 2.34 to 2.64 Å. At a charge of −2, with one unpaired electron and 96% of the atoms' spin on one Ce, it has 8 O at 2.33 to 2.68 Å, where La had 8 O at 2.34 to 2.64 Å. At a charge of −3, with two unpaired electrons and 61% of the atoms' spin on one Ce, it has 8 O at 2.31 to 2.66 Å, where La had 8 O at 2.34 to 2.64 Å.", "At a charge of 0 the defect can capture a hole from the valence-band top, which frees 2.82 eV. The atoms then move, by 1.2 amu^½ Å in mass-weighted distance, and give 0.88 eV to phonons, so the emission peaks at 1.94 eV. Of that relaxation, 0.34 eV is the correction for the cell's size, mostly for the ions' polarisation beyond it. The motion and its forces are only those within the cell. By the forces that set off that motion, the phonons' mean energy is 58 meV, and so the Huang–Rhys factor is 15. That makes the band 0.53 eV wide at half its height in the cold, and 0.59 eV at 300 K. The two states' parabolas cross 1.1 eV up, which is the classical barrier to capture without light. Any error in HSE06's gap passes into these energies. Stiff modes rule the phonons' mean energy, so the Huang–Rhys factor is a lower bound. This isn't the light of a transition within Ce's own d or f shells, which wasn't calculated. The hole is taken from its band's edge, though by this method it first traps itself in this crystal, by 0.59 eV, which would lower the zero-phonon line by as much. In our tests in GaN, this method's emission peaks were 0.15 to 0.9 eV too low.", "O₂ is taken as no richer than at 1000 K and 1 bar, and all else is at 0 K. With the Fermi level less than 2.81 eV above the valence-band top, or less than 0.95 eV below the conduction-band bottom, its energy is below zero, so it would form until it had pushed the Fermi level back.", "By this method, the last electron at a charge of −2 and −3 is bound hardly more deeply, if at all, than one that traps itself in the perfect crystal, which gains perhaps 0.85 eV with its self-interaction avoided. So it may belong or pass to the host, and those charges may not be stable. Each charge's spin was chosen in PBEsol, at a k-point that splits degenerate levels, so a higher one may be the true one. Only the nearest neighbours are listed, so longer bonds may be left out. HSE06 often makes so wide a gap too narrow, by a few tenths of an eV or, in the widest, by over 2 eV, so levels may lie further from one edge or both than is given, and one just inside the true gap may be missed. The edges' error also passes into the formation energies of charged states, and of those with a shallow or localised carrier.", "The remaining notes are on the crystal's structure and ground state.", "Learned potentials relaxed some other structures of this formula and put them higher, and DFT didn't calculate them, so one may still be lower."]}, "run_times": {"this_property": ["Our DFT code, r²SCAN single point (22 atoms, 3×3×3 k-mesh): 5 s on 4 vCPUs (AMD EPYC).", "Our DFT code, HSE06 single point (22 atoms, 16 k-points): 23 s on 16 vCPUs (AMD EPYC).", "Our DFT code, r²SCAN single point with band energies (22 atoms, 4×4×4 k-mesh, bands at 4 k-points): 12 s on 4 vCPUs (AMD EPYC).", "Our DFT code, r²SCAN DFPT Γ-point phonons, permittivity and Born charges with their ground state (22 atoms, 3×3×3 k-mesh, further k-points of its own for the field's response): 35 s on 16 vCPUs (AMD EPYC).", "pydefect, finite-size charge corrections, 22 runs: 2 to 4 s each on 4 vCPUs, summing to 61 s.", "Its runs, timed or not, include those on the perfect crystal, and any on an element, but not those behind its hull of competing phases."]}}